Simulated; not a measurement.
{"material": "P4₂/mnm CoGa₃(100) on Fm-3m Al(100)", "family": "joints between two conductors", "design": {"substrate": "Al", "film": "CoGa3", "fit": 1}, "method": "One abrupt interface between two stoichiometric slabs in vacuum, at 0 K, with the film strained to the substrate. Indices are on the axes of each space group's standard setting. Each crystal was relaxed beforehand in r²SCAN+rVV10 in VASP. The learned potential PET-MAD ranked its faces and endings, and with D3 chose the arrangement, and but for magnetic metals and some other magnets set the film's thinning and inner displacements and each slab's far face, which DFT holds as they are. r²SCAN+rVV10 in our DFT code (PAW, 480 eV, dipole correction) relaxed up to 6 Å on each side of the interface, and the same atoms of each slab alone, for up to three pairs of endings. The values are those of the pair with the highest work of separation less the cost of its two cuts, which is the potential's less what the bare slabs gain in DFT.", "check_against_measurements": {"summary": "The works were compared with published values for 30 pairs. The 6 pairs of solid elements, whose values rest on estimated surface energies, were 0.27 J/m² off (root mean square), but the 24 of a metal on a carbide, nitride or boride, mostly measured as liquid drops and then raised by 28% (the median by which the solid metals' calculated surface energies exceed their liquids' measured surface tensions), were 1.3 J/m² too high on average, and their differences hardly beat predicting none (1.15 against 1.26 J/m²). The work functions of 41 faces, nearly all of elements, were 0.31 eV off, and 0.11 eV too low on average. Works between other compounds, and the distance, are unchecked. About a fifth of the library was added after this comparison: most of its magnets, ordered alloys and semimetals, every crystal of over 24 atoms, and those with Pr, Nd or a noble gas.", "properties": {"work of separation": {"bar": "missed, with an error in a change of 1.18 J/m², against a bar of 0.45 and 1.44 for predicting no change", "least_change_taken_as_resolved": "1.45 J/m²"}, "contact potential": {"bar": "missed, with an error in a change of 0.41 eV, against a bar of 0.30 and 0.82 for predicting no change", "least_change_taken_as_resolved": "0.45 eV"}}}, "warnings": ["Nothing tests how far the two crystals would react in time, or whether this interface could be grown. Other faces, endings or oxygen contents can give very different values."], "substrate": {"formula": "Al", "space_group": "Fm-3m", "lattice_lengths_A": [3.978, 3.978, 3.978], "face": "(100)", "cells_in_the_ending": 1, "outer_planes_before_relaxing": "Al, Al at 2.0 Å", "bare_work_function_eV": 4.36}, "film": {"formula": "CoGa3", "space_group": "P4_2/mnm", "lattice_lengths_A": [6.161, 6.161, 6.355], "face": "(100)", "cells_in_the_ending": 1, "outer_planes_before_relaxing": "CoGa₂, CoGa₂ at 1.2 Å, Ga₂ at 2.1 Å", "on_the_relaxed_bare_face": "each element's outermost atom lies at a depth of 0.0 Å for Ga and 0.1 Å for Co", "note": "The lattice lengths are the unstrained crystal's, and the bare levels the strained film's.", "bare_work_function_eV": 4.21}, "fit": "1 cell of CoGa₃(100) on 5 of Al(100), with [001] along [01-3], in 39.6 Å² and 62 atoms; the film is strained by +2.1% and −1.0% in the plane and −0.1% along its normal", "values": {"work_of_separation_J_per_m2": 2.33, "shortest_distance_across_A": 2.47, "contact_potential_eV": -0.15}, "standard_errors": {}, "definitions": {"work_of_separation_J_per_m2": "The energy to part the interface into two relaxed slabs, with the film still strained.", "shortest_distance_across_A": "The shortest distance between an atom of the substrate and one of the film.", "contact_potential_eV": "The film's work function less the substrate's, on the bare faces that join."}, "search": ["the learned potential PET-MAD, with D3's dispersion, relaxed 48 placings of 3 pairs of endings, and has a work of separation of 2.59 J/m² for this one", "CoGa₃ ends, before relaxing and in one cell of its face, in CoGa₂, CoGa₂ at 1.2 Å, Ga₂ at 2.1 Å"], "other_endings": ["in the same DFT with CoGa₃ ending in Ga₂, CoGa₂ at 0.9 Å, CoGa₂ at 2.1 Å, which ranks 0.31 J/m² behind: contact potential +0.26 eV and work of separation 1.99 J/m², with a bare work function of 4.63 eV for CoGa₃ and Co–Al nearest across (its joined cell's furthest atom, of Al, moved 0.96 Å)", "in the same DFT with CoGa₃ ending in Ga, CoGa₂ at 0.9 Å, CoGa₂ at 2.1 Å (the cut goes through a plane of Ga₂, and leaves it partly filled, with Ga), which ranks 0.35 J/m² behind: contact potential +0.13 eV and work of separation 2.03 J/m², with a bare work function of 4.49 eV for CoGa₃ and Co–Al nearest across (its joined cell's furthest atom, of Al, moved 1.24 Å; less sure, for a rearranged joined cell and a rearranged bare slab)"], "bonding": "shortest distance across 2.47 Å (Co–Al, the film's atom first); contacts within 1.17 times their covalent radii and 0.7 Å of both atoms' shortest: Co–Al 12.6 per nm² at 2.47–2.54 Å, Ga–Al 20.2 per nm² at 2.57–2.82 Å", "structure": {"cell_A": [[2.813, 5.625, 0.0], [-5.625, 2.813, 0.0], [0.0, 0.0, 38.4]], "symbols": "Al Al Al Al Al Al Al Al Al Al Al Al Al Al Al Al Al Al Al Al Al Al Al Al Al Al Al Al Al Al Ga Ga Ga Ga Co Co Ga Ga Ga Ga Ga Ga Co Co Ga Ga Ga Ga Ga Ga Co Co Ga Ga Ga Ga Ga Ga Co Co Ga Ga", "substrate_atoms": 30, "positions_from_the_learned_potential_A": [[-1.41, 4.22, 7.6], [-2.82, 2.81, 9.63], [-1.41, 4.22, 11.64], [-2.8, 2.81, 13.65], [-1.39, 4.18, 15.66], [-2.66, 2.73, 17.9], [-1.41, 7.03, 7.6], [-2.82, 5.62, 9.63], [-1.41, 7.03, 11.64], [-2.8, 5.63, 13.66], [-1.38, 7.1, 15.67], [-2.76, 5.67, 17.45], [-4.22, 4.22, 7.6], [2.81, 5.62, 9.63], [-4.22, 4.22, 11.64], [0.0, 0.01, 13.65], [-4.21, 4.2, 15.63], [-0.08, 0.05, 17.69], [1.4, 4.22, 7.6], [-0.0, 2.81, 9.63], [1.41, 4.22, 11.64], [-0.0, 2.8, 13.65], [1.41, 4.24, 15.59], [0.06, 2.79, 17.56], [-1.41, 1.4, 7.6], [-0.0, 5.62, 9.63], [-1.41, 1.41, 11.64], [-0.01, 5.64, 13.66], [-1.45, 1.38, 15.71], [-0.04, 5.5, 17.75], [-0.79, 5.12, 30.6], [-1.97, 2.16, 30.8], [1.97, 5.33, 29.66], [0.68, 2.72, 29.66], [-2.65, 6.02, 29.47], [-1.13, 1.75, 28.39], [-2.23, 3.94, 28.53], [-0.73, 6.94, 28.52], [-4.82, 3.6, 27.5], [-3.43, 6.42, 27.41], [0.96, 6.04, 26.54], [-0.5, 3.14, 26.55], [-2.9, 2.64, 26.52], [1.3, 4.05, 25.33], [-3.3, 4.63, 25.31], [-1.9, 7.36, 25.32], [-0.63, 5.02, 24.38], [-2.04, 2.21, 24.38], [1.97, 5.4, 23.47], [0.63, 2.72, 23.44], [-2.56, 5.98, 23.45], [-1.17, 1.76, 22.26], [-2.15, 4.01, 22.24], [-0.73, 6.83, 22.23], [-4.82, 3.55, 21.55], [-3.51, 6.43, 21.34], [1.14, 6.17, 20.2], [-0.59, 3.3, 20.2], [-2.89, 2.66, 20.42], [1.46, 4.07, 19.14], [-4.0, 4.44, 19.32], [-1.68, 6.86, 19.46]], "relaxed_positions_A": [[-1.41, 4.22, 7.6], [-2.82, 2.81, 9.63], [-1.41, 4.22, 11.64], [-2.8, 2.81, 13.63], [-1.37, 4.19, 15.62], [-2.69, 2.73, 17.86], [-1.41, 7.03, 7.6], [-2.82, 5.62, 9.63], [-1.41, 7.03, 11.64], [-2.8, 5.62, 13.63], [-1.38, 7.11, 15.65], [-2.77, 5.67, 17.43], [-4.22, 4.22, 7.6], [2.81, 5.62, 9.63], [-4.22, 4.22, 11.64], [0.0, 0.01, 13.63], [-4.2, 4.21, 15.6], [-0.1, 0.04, 17.65], [1.4, 4.22, 7.6], [-0.0, 2.81, 9.63], [1.41, 4.22, 11.64], [-0.0, 2.79, 13.63], [1.4, 4.23, 15.55], [0.07, 2.79, 17.53], [-1.41, 1.4, 7.6], [-0.0, 5.62, 9.63], [-1.41, 1.41, 11.64], [-0.01, 5.64, 13.63], [-1.46, 1.36, 15.68], [-0.03, 5.48, 17.71], [-0.79, 5.12, 30.6], [-1.97, 2.16, 30.8], [1.98, 5.33, 29.66], [0.69, 2.73, 29.66], [-2.64, 6.03, 29.47], [-1.13, 1.75, 28.39], [-2.22, 3.94, 28.53], [-0.72, 6.94, 28.52], [-4.82, 3.6, 27.5], [-3.43, 6.42, 27.41], [0.96, 6.04, 26.54], [-0.5, 3.14, 26.55], [-2.9, 2.64, 26.51], [1.31, 4.05, 25.33], [-3.3, 4.63, 25.31], [-1.9, 7.36, 25.31], [-0.63, 5.02, 24.38], [-2.04, 2.21, 24.38], [1.98, 5.42, 23.47], [0.62, 2.71, 23.44], [-2.57, 5.99, 23.42], [-1.18, 1.77, 22.24], [-2.16, 4.01, 22.24], [-0.73, 6.84, 22.21], [-4.81, 3.55, 21.56], [-3.57, 6.47, 21.33], [1.16, 6.2, 20.16], [-0.62, 3.39, 20.15], [-2.89, 2.67, 20.39], [1.47, 4.07, 19.11], [-4.01, 4.46, 19.32], [-1.67, 6.83, 19.45]], "largest_force_eV_per_A": 0.029}, "run_times": ["structure search with the learned potential PET-MAD and D3 (62 atoms): 149 s on 16 vCPUs (AMD EPYC).", "r²SCAN+rVV10 relaxation of a slab in our DFT code, 7 runs (30 to 62 atoms): 31 to 150 s each on 16 vCPUs (AMD EPYC).", "r²SCAN+rVV10 single point of a slab in our DFT code, 7 runs (30 to 62 atoms): 14 to 106 s each on 16 vCPUs (AMD EPYC)."]}